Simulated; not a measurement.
{"formula": "Au8In3Ge2", "space_group": "C2/m", "property": "orbital make-up of the electronic states", "method": {"name": "r²SCAN, with Löwdin's projections of the states", "program": "our DFT code", "known_error": "In our tests on 61 crystals, our DFT code and VASP agreed within 0.05 eV on a centre and 1 point on a share nine times in ten, but another choice of orbitals often changes a share by 10 to 60% of itself, and typically moves a centre by 0.1 eV, or by 0.3 for an early metal's d and 0.7 for a metal's p."}, "notes": ["Our DFT code projects the states on free atoms' orbitals, made orthogonal by Löwdin's method, and our own script averages over energy, so counts and shares are approximate.", "A shell's centre is the mean energy of the middle 80% of its filled states, over all its element's atoms, and its marks are the means around their 10% and 90% points. Its count includes its share of the bonds, so a formally empty shell has one too.", "Energies are from the Fermi level, and states are counted down to −12 eV, or −17 for In 5s, In 5p, Ge 4s and Ge 4p. A shell may have gaps between its marks, so its centre is a mean and needn't be a level. Weight in a distant band can pull a mark far out, and the centre too.", "Densities of states are of both spins, and are converged to about 5%, except beside narrow peaks and in dips. Those at the Fermi level are averaged over about 0.1 eV, so beside a steep edge they take in its tail.", "The rest of the states lies in shells that aren't named, such as most elements' outer s, or in no orbital, as between the atoms. Most metals' empty p shells aren't projected on, so their neighbours' counts and shares take in part of that weight.", "These states are calculated without spin–orbit coupling, which would split Au 5d and In 5p."], "caution": "The crystal's structure or ground state is in some doubt; see the notes after the results.", "values": {"filled_shells": {"Au 5d": {"electrons_per_atom": 9.6, "centre_eV": -4.63, "lower_mark_eV": -6.2, "upper_mark_eV": -3.1}, "In 5s": {"electrons_per_atom": 1.4, "centre_eV": -5.35, "lower_mark_eV": -8.4, "upper_mark_eV": -0.8}, "In 5p": {"electrons_per_atom": 2.0, "centre_eV": -3.9, "lower_mark_eV": -7.9, "upper_mark_eV": -0.6}, "Ge 4s": {"electrons_per_atom": 1.6, "centre_eV": -8.57, "lower_mark_eV": -10.7, "upper_mark_eV": -1.9}, "Ge 4p": {"electrons_per_atom": 2.8, "centre_eV": -3.89, "lower_mark_eV": -7.2, "upper_mark_eV": -0.6}}, "states_at_the_fermi_level_per_eV_per_atom": 0.28, "mean_states_per_eV_per_atom_in_ranges_from_the_fermi_level": {"−1.5 to 0 eV": 0.36, "−0.3 to 0 eV": 0.35, "0 to 0.3 eV": 0.3, "0 to 1.5 eV": 0.32}, "shares_at_the_fermi_level_percent": {"In 5p": 26, "Ge 4p": 21, "Au 5d": 17, "In 5s": 12, "Ge 4s": 3, "the rest": 21}, "states_at_the_fermi_level_per_eV_per_atom_of_its_element": {"Au 5d": 0.08, "In 5s": 0.14, "In 5p": 0.32, "Ge 4s": 0.062, "Ge 4p": 0.39}}, "structure": {"cell": {"a": 9.871, "b": 9.211, "c": 5.978, "beta": 100.49}, "sites": [["Au", "4i", 0.137, 0, 0.6077], ["Au", "4i", 0.417, 0, 0.749], ["Au", "8j", 0.2007, 0.2259, 0.2165], ["In", "2a", 0, 0, 0], ["In", "4h", 0, 0.2675, 0.5], ["Ge", "4i", 0.3206, 0, 0.1271]], "relaxed_in": "r²SCAN", "starting_structure": "a calculated one from the Alexandria database"}, "ground_state": {"method": "r²SCAN", "program": "our DFT code", "energy_above_hull_meV_per_atom": 86, "magnetic_order": "none"}, "notes_on_the_results": {"notes": ["Within 1.5 eV of the Fermi level the density of states, per eV and atom and averaged over about 0.1 eV, is highest (0.40) at −1.25 eV. Within 1.5 eV of the Fermi level it is lowest (0.27) at +0.05 eV.", "The remaining notes are on the crystal's structure and ground state.", "Started from a learned potential's guess instead, DFT relaxes the crystal into another form, with space group C2/m and 20.41 Å³ per atom, which is 8 meV per atom lower, and which the energy above the hull doesn't count."]}, "run_times": {"this_property": ["Our DFT code, r²SCAN single point with density of states (13 atoms, 6×6×6 k-mesh, 1,100-point k-mesh for the density of states): 2.5 min on 16 vCPUs (Intel Xeon)."]}}